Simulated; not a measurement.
{"material": "amorphous CaSiO₃ on GaN", "family": "amorphous insulators on GaN and silicon carbide", "design": {"channel": "GaN", "host": "Si", "guest": "Ca", "share": 0.5, "nitrogen": 0}, "what": "one cell of amorphous CaSiO₃", "formula": "Ca23O69Si23", "method": "Quenched from the melt with the learned potential PET-MAD, which also gave the vibrations, and relaxed with its cell in r²SCAN (our DFT code). The gap with vibrations is from one snapshot, so its difference from the gap at rest is noisy. A gap is at Γ. It passes over one filled level for every 20 anions, and up to as many empty ones that are spread over fewer than ten atoms. The optical permittivity is from r²SCAN in VASP.", "check_against_measurements": {"summary": "Barriers for holes were compared with 18 photoemission values from three groups, mostly of simple oxides on GaN. A change of insulator within one group's values was 0.63 eV off, against 1.03 eV for predicting no change, but among the metal oxides alone it was hardly better than predicting no change. Barriers for electrons failed the same check (1.6 eV off, no better than no change), and oxynitrides, the interface's own dipole and the other properties are unchecked.", "properties": {"barrier for holes": {"bar": "missed, with an error in a change of 0.63 eV, where 0.5 was allowed and predicting no change gives 1.03", "least_change_taken_as_resolved": "0.65 eV"}}, "failed": {"barrier for electrons": "an error in a change of 1.63 eV, against a bar of 0.50 and 1.60 for predicting no change"}}, "known_limit": "Against 12 measured cases on GaN and SiC, ten of this method's conduction edges were within about 0.8 eV, as often high as low. MgO's was about 3 eV too low, and that of an oxide of Al and Ti 1.5 eV too high. So a change in the barrier for electrons between insulators was no better than predicting none.", "caveats": ["By our own rule, a cell is partly crystallised if its cations' strongest Bragg peak is over half a perfect crystal's. Glassy ones have 0.15 to 0.4 of it, and some lie between.", "The hybrid's gaps of these glasses can miss those of real films by about 2 eV either way. Silica's is 9.9 eV against a measured 8.9 (Afanas'ev and Stesmans, 2000), and MgO's barriers on GaN are 2.3 eV for holes and 0.1 for electrons, against a measured 1.2 and 2.8 (Supardan and colleagues, 2019)."], "quench_ps": 13.8, "partly_crystallised": false, "density_g_cm3": 2.66, "optical_permittivity_zz": 2.567, "gap_ev": {"r2scan": 4.726, "hse06": 5.774, "dielectric_dependent_pbe0": 7.862, "dielectric_dependent_pbe0_with_vibrations": 7.771}, "cations": {"Ca": {"anions_around": 5.913, "median_bond_angstrom": 2.378}, "Si": {"anions_around": 4.0, "median_bond_angstrom": 1.626}}, "largest_force_left_ev_angstrom": 0.043, "structure_from_learned_potential": {"lattice_angstrom": [[11.855, 0.0, 0.0], [0.0, 11.855, 0.0], [0.0, 0.0, 11.855]], "sites_fractional": [["Si", 0.7815, 0.5092, 0.4676], ["Ca", 0.3051, 0.0161, 0.7558], ["Ca", 0.336, 0.5419, 0.9905], ["Ca", 0.2494, 0.0104, 0.4687], ["Si", 0.4146, 0.1458, 0.0251], ["O", 0.1257, 0.6569, 0.4233], ["O", 0.8429, 0.3854, 0.4979], ["O", 0.3148, 0.0888, 0.2902], ["Si", 0.5894, 0.6894, 0.0377], ["Si", 0.3361, 0.0279, 0.1745], ["O", 0.375, 0.203, 0.7195], ["O", 0.2977, 0.8363, 0.3912], ["Ca", 0.645, 0.4282, 0.7143], ["O", 0.7536, 0.2468, 0.6407], ["O", 0.0369, 0.9052, 0.0771], ["O", 0.5686, 0.2848, 0.8224], ["O", 0.2148, 0.7033, 0.2212], ["O", 0.327, 0.3412, 0.3627], ["O", 0.7086, 0.4932, 0.3527], ["Ca", 0.5053, 0.7282, 0.7692], ["O", 0.5961, 0.7544, 0.1617], ["Si", 0.2112, 0.7448, 0.8262], ["Ca", 0.9562, 0.7441, 0.3625], ["Ca", 0.0776, 0.0808, 0.9971], ["O", 0.8015, 0.7067, 0.2459], ["O", 0.5845, 0.0294, 0.4943], ["Si", 0.1519, 0.5162, 0.7128], ["O", 0.8981, 0.6258, 0.8674], ["O", 0.7708, 0.4665, 0.9576], ["Ca", 0.0251, 0.7225, 0.9945], ["O", 0.755, 0.9943, 0.1065], ["Si", 0.8644, 0.3237, 0.6238], ["Ca", 0.2055, 0.2505, 0.2473], ["O", 0.6601, 0.378, 0.177], ["O", 0.56, 0.0836, 0.7124], ["O", 0.865, 0.4134, 0.7249], ["O", 0.0879, 0.8193, 0.8193], ["Si", 0.0592, 0.1892, 0.5024], ["O", 0.1269, 0.0358, 0.821], ["Si", 0.4909, 0.184, 0.7829], ["O", 0.2081, 0.6847, 0.9467], ["Ca", 0.0264, 0.4571, 0.4421], ["O", 0.5276, 0.57, 0.0366], ["Ca", 0.9314, 0.2303, 0.2202], ["Si", 0.9292, 0.97, 0.5546], ["O", 0.9551, 0.9655, 0.6934], ["O", 0.5414, 0.782, 0.95], ["O", 0.4093, 0.6459, 0.6107], ["O", 0.6996, 0.5459, 0.5676], ["Si", 0.0358, 0.9599, 0.2008], ["Ca", 0.7059, 0.1685, 0.4681], ["O", 0.4203, 0.5428, 0.8067], ["O", 0.268, 0.466, 0.6495], ["O", 0.0754, 0.3351, 0.1225], ["O", 0.9034, 0.1546, 0.0297], ["O", 0.0443, 0.2586, 0.3856], ["Ca", 0.6014, 0.3726, 0.9964], ["Si", 0.3944, 0.5233, 0.6752], ["O", 0.1879, 0.653, 0.7228], ["O", 0.2841, 0.1053, 0.0631], ["O", 0.467, 0.0456, 0.1175], ["O", 0.4494, 0.1011, 0.8998], ["O", 0.3008, 0.8977, 0.1688], ["O", 0.0192, 0.0544, 0.4898], ["O", 0.5014, 0.4762, 0.3087], ["Si", 0.6173, 0.4024, 0.3021], ["O", 0.771, 0.1184, 0.2871], ["O", 0.0739, 0.09, 0.1961], ["Ca", 0.8848, 0.6028, 0.6722], ["Si", 0.2385, 0.8293, 0.2718], ["Ca", 0.793, 0.5334, 0.1559], ["O", 0.0507, 0.5128, 0.6235], ["O", 0.9214, 0.4252, 0.2499], ["O", 0.7546, 0.0283, 0.9002], ["O", 0.1121, 0.8858, 0.2906], ["O", 0.4785, 0.4381, 0.6074], ["O", 0.5844, 0.8739, 0.6538], ["Ca", 0.5953, 0.1858, 0.2034], ["Si", 0.7864, 0.9921, 0.24], ["Ca", 0.3399, 0.3023, 0.5563], ["Si", 0.6807, 0.7624, 0.2707], ["O", 0.6015, 0.2873, 0.3691], ["O", 0.7272, 0.6726, 0.0096], ["O", 0.3191, 0.8189, 0.7922], ["Si", 0.7679, 0.5932, 0.9015], ["O", 0.1213, 0.5043, 0.2686], ["O", 0.1313, 0.4629, 0.8337], ["O", 0.6243, 0.7276, 0.3884], ["O", 0.9941, 0.5468, 0.08], ["O", 0.9787, 0.249, 0.6006], ["O", 0.6773, 0.1854, 0.036], ["O", 0.8067, 0.0276, 0.5495], ["Ca", 0.2538, 0.7508, 0.5615], ["Ca", 0.5267, 0.5905, 0.4698], ["Ca", 0.7605, 0.0771, 0.7263], ["Si", 0.1966, 0.6085, 0.3197], ["O", 0.8864, 0.5934, 0.459], ["O", 0.1642, 0.9171, 0.6321], ["O", 0.6862, 0.605, 0.7941], ["O", 0.7011, 0.9018, 0.2967], ["O", 0.3236, 0.4489, 0.1624], ["O", 0.9114, 0.844, 0.5095], ["O", 0.1903, 0.1832, 0.5346], ["Ca", 0.963, 0.4351, 0.9064], ["Ca", 0.6999, 0.8691, 0.4975], ["O", 0.3899, 0.9817, 0.5943], ["O", 0.3185, 0.562, 0.3605], ["Ca", 0.5969, 0.9515, 0.9874], ["Si", 0.3657, 0.4486, 0.289], ["Si", 0.7807, 0.1017, 0.0117], ["Si", 0.0313, 0.4538, 0.1725], ["Si", 0.0826, 0.9357, 0.7403], ["Si", 0.5239, 0.9889, 0.6081], ["O", 0.4533, 0.2641, 0.0661], ["O", 0.9124, 0.9439, 0.2629]]}, "structure_after_r2scan": {"lattice_angstrom": [[11.943, -0.163, -0.202], [-0.163, 11.777, 0.174], [-0.202, 0.174, 11.865]], "sites_fractional": [["Si", 0.7831, 0.5067, 0.4672], ["Ca", 0.3037, 0.0135, 0.7519], ["Ca", 0.3376, 0.53, 0.9914], ["Ca", 0.2421, 0.0139, 0.4645], ["Si", 0.413, 0.1505, 0.0193], ["O", 0.13, 0.6531, 0.4278], ["O", 0.8399, 0.3808, 0.4999], ["O", 0.3094, 0.0976, 0.2866], ["Si", 0.5957, 0.6896, 0.0329], ["Si", 0.333, 0.0372, 0.1739], ["O", 0.3754, 0.1982, 0.7216], ["O", 0.2966, 0.8407, 0.3937], ["Ca", 0.6536, 0.4207, 0.7103], ["O", 0.758, 0.2362, 0.6439], ["O", 0.0364, 0.9106, 0.0755], ["O", 0.5737, 0.2804, 0.8184], ["O", 0.2055, 0.7102, 0.2244], ["O", 0.3214, 0.3456, 0.374], ["O", 0.7113, 0.4931, 0.3496], ["Ca", 0.5092, 0.7241, 0.7705], ["O", 0.6037, 0.7572, 0.1544], ["Si", 0.2148, 0.7373, 0.8266], ["Ca", 0.958, 0.746, 0.366], ["Ca", 0.0761, 0.0883, 0.9879], ["O", 0.8027, 0.7075, 0.2498], ["O", 0.5806, 0.0323, 0.4958], ["Si", 0.1547, 0.5083, 0.7159], ["O", 0.8987, 0.6282, 0.8639], ["O", 0.7775, 0.4657, 0.9614], ["Ca", 0.0326, 0.7282, 0.9945], ["O", 0.7531, 0.003, 0.1064], ["Si", 0.8673, 0.3178, 0.6272], ["Ca", 0.2059, 0.2623, 0.2422], ["O", 0.6495, 0.3872, 0.1743], ["O", 0.5532, 0.0772, 0.7132], ["O", 0.8689, 0.4083, 0.726], ["O", 0.0927, 0.8099, 0.8174], ["Si", 0.0563, 0.1867, 0.5052], ["O", 0.129, 0.0288, 0.8207], ["Si", 0.4932, 0.1781, 0.7835], ["O", 0.2133, 0.6777, 0.949], ["Ca", 0.0259, 0.4541, 0.443], ["O", 0.529, 0.5707, 0.0352], ["Ca", 0.9333, 0.2315, 0.217], ["Si", 0.9243, 0.9639, 0.556], ["O", 0.954, 0.9548, 0.6947], ["O", 0.5492, 0.7843, 0.9437], ["O", 0.4112, 0.6431, 0.6131], ["O", 0.7025, 0.5418, 0.5639], ["Si", 0.0357, 0.9669, 0.1969], ["Ca", 0.7102, 0.1693, 0.4665], ["O", 0.4189, 0.5385, 0.8121], ["O", 0.2683, 0.46, 0.6554], ["O", 0.0687, 0.3464, 0.1179], ["O", 0.904, 0.1593, 0.0189], ["O", 0.0431, 0.258, 0.3867], ["Ca", 0.6019, 0.3794, 0.9878], ["Si", 0.3955, 0.5192, 0.6804], ["O", 0.1905, 0.6467, 0.7236], ["O", 0.2831, 0.1095, 0.0559], ["O", 0.4641, 0.057, 0.1224], ["O", 0.4532, 0.0966, 0.9023], ["O", 0.2982, 0.9049, 0.1707], ["O", 0.0123, 0.0519, 0.4913], ["O", 0.5, 0.4769, 0.3142], ["Si", 0.6138, 0.4057, 0.3004], ["O", 0.774, 0.1211, 0.2878], ["O", 0.0749, 0.0985, 0.1883], ["Ca", 0.8986, 0.603, 0.669], ["Si", 0.2353, 0.8357, 0.2737], ["Ca", 0.7934, 0.5355, 0.1572], ["O", 0.0531, 0.5041, 0.6246], ["O", 0.9222, 0.4254, 0.2506], ["O", 0.7373, 0.0378, 0.9012], ["O", 0.1125, 0.8941, 0.2912], ["O", 0.4778, 0.437, 0.6148], ["O", 0.5816, 0.871, 0.6516], ["Ca", 0.6015, 0.1924, 0.1993], ["Si", 0.7884, 0.9962, 0.2396], ["Ca", 0.3347, 0.3014, 0.5629], ["Si", 0.6837, 0.7619, 0.2695], ["O", 0.6019, 0.286, 0.3653], ["O", 0.731, 0.671, 0.006], ["O", 0.3209, 0.8142, 0.7891], ["Si", 0.771, 0.5922, 0.9002], ["O", 0.1238, 0.5033, 0.2725], ["O", 0.1333, 0.4545, 0.838], ["O", 0.6224, 0.7244, 0.3832], ["O", 0.9922, 0.5593, 0.0856], ["O", 0.9797, 0.2461, 0.6012], ["O", 0.6844, 0.2, 0.0378], ["O", 0.8035, 0.0203, 0.5489], ["Ca", 0.2648, 0.7593, 0.5706], ["Ca", 0.5253, 0.589, 0.4743], ["Ca", 0.751, 0.0607, 0.7236], ["Si", 0.197, 0.6112, 0.3236], ["O", 0.8907, 0.5896, 0.4605], ["O", 0.1612, 0.9162, 0.6319], ["O", 0.6821, 0.5977, 0.7955], ["O", 0.7052, 0.9017, 0.2964], ["O", 0.3198, 0.4385, 0.1685], ["O", 0.9056, 0.8377, 0.511], ["O", 0.1864, 0.1786, 0.5417], ["Ca", 0.966, 0.434, 0.9153], ["Ca", 0.6899, 0.868, 0.4953], ["O", 0.385, 0.9742, 0.5911], ["O", 0.3224, 0.5683, 0.356], ["Ca", 0.5903, 0.9533, 0.9964], ["Si", 0.3639, 0.4503, 0.2953], ["Si", 0.7774, 0.1114, 0.008], ["Si", 0.0294, 0.4608, 0.1748], ["Si", 0.0832, 0.9294, 0.7395], ["Si", 0.5186, 0.9861, 0.6064], ["O", 0.4499, 0.274, 0.0476], ["O", 0.9146, 0.9504, 0.2585]]}, "run_times": ["r²SCAN and HSE06 on the channel's crystal in our DFT code (4 atoms): 11 s on 16 vCPUs (Intel Xeon).", "melt, quench and vibrations of the glass with PET-MAD, 6 runs (115 atoms): 2,171 to 2,565 s each on 4 vCPUs (AMD EPYC).", "r²SCAN relaxation of the glass in our DFT code, 6 runs (115 atoms): 167 to 772 s each on 16 vCPUs (AMD EPYC, Intel Xeon).", "levels of the glass in our DFT code, once with HSE06 and twice with dielectric-dependent PBE0, 6 runs (115 atoms): 275 to 864 s each on 16 vCPUs (AMD EPYC, Intel Xeon).", "melt and quench of the insulator on the channel with PET-MAD, 10 runs (297 atoms): 1,211 to 1,948 s each on 16 vCPUs (AMD EPYC).", "r²SCAN relaxation of the stack in our DFT code, 10 runs (387 atoms): 378 to 1,116 s each on 16 vCPUs (AMD EPYC, Intel Xeon)."]}